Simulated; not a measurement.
{"material": "amorphous Zr₂Al₂O₇", "defect": "Y in place of Zr", "method": "These results are calculated by density functional theory, in the hybrid HSE06 unless a key names another functional. The film is modelled by 6 periodic cells, with no surface, which were chosen from 8 for a low energy and a wide gap. First the learned potential PET-MAD-S 1.6 quenched them from the melt at about 60 K/ps, with springs to keep hot anions from pairing. r²SCAN then aged each by keeping whichever of over 100 local disturbances lowered it, and r²SCAN+rVV10 relaxed it to zero stress. Plain r²SCAN then relaxed its atoms once more. Each site is a random Zr atom of a cell. The film only relaxes about the defect, and isn't melted or annealed with it, so an impurity that was there during growth may be bonded otherwise. Our plane-wave PAW DFT code relaxed each charge at fixed volume and spin, first in r²SCAN (500 eV) from distorted starts and from the neighbouring charges' structures, and then in HSE06 (450 eV) from the best of those, at Γ. Spin–orbit coupling and zero-point motion are left out. Charged cells have Kumagai and Oba's correction, and vertical levels that of Gake et al., both in our own code, with the film's dielectric constants from perturbation theory in r²SCAN, at Γ in one to three of its cells.", "known_error": "In our tests, mostly on vacancies, H and main-group guests in oxides and nitrides, a site's thermodynamic level in HSE06 moved by 0.05 eV in VASP at the same structures (root mean square), by 0.2 in a cell four times as large, and by 0.2 with 60% more starts, which moved a mean of six sites by 0.1. Most hardly moved, and a few by 1 eV or more. Those starts moved HSE06's vertical levels by 0.4 eV, and formation energies in both HSE06 and r²SCAN by 0.2, apart from two sites in Si₃N₄. Where we compared them, HSE06's gaps of such cells lay from about 1.5 eV under measured ones (SiO₂ and AlN) to about 1 over (Nb₂O₅), so whether a level near an edge is in a real film's gap isn't settled.", "check_against_measurements": "In HSE06, eleven vertical levels in amorphous oxides were 0.9 eV from measured absorption, photoemission and detrapping energies (root mean square), which misses our bar of 0.6, though an absorption also has the attraction that these leave out. The error in a change was 1.2 eV, against 2.1 for predicting none. HSE06's thermodynamic levels in two silicate glasses failed against redox potentials in melts: under 80% of pairs were in order, and changes were worse than predicting none. A melt compensates each charge and these cells don't, and the errors follow the defect's charge, by about 1 eV for each unit.", "definitions": "A level is the Fermi level at which two relaxed charges are equal in energy, whatever barrier lies between them. A vertical level keeps the atoms of its first charge, and has no attraction between electron and hole. Each method's edges are its own highest filled and lowest empty levels of the same cell with nothing added. They can be tail states, and they and the film's own traps can lie on the miscoordinated atoms that a fast quench leaves. U is the level at which a charge gains an electron less that at which it loses one. It is given only at sites where every carrier is on or beside the defect, and the spin on the Y changes in both steps with no bond between anions made or broken, so its mean needn't be the difference of the mean levels. A carrier counts as spread if under about half of it lies in a sphere of 15 atoms' volume. So small a cell can't hold a shallow, hydrogen-like state. A state with no unpaired electron is spin-restricted. Each method has its own state of each charge, which is the lowest that it found, except that one with a spread carrier has to be 0.7 eV lower to count, and one with a carrier trapped elsewhere 0.5 eV. Charges that weren't tried can be lower, as the film itself can trap further carriers. A bond is any contact within 0.45 Å of the covalent radii's sum that no third atom bridges at over 80°. Formation energies have the Fermi level at the method's own valence edge, and exchange atoms with hcp Y and ω-Zr. They leave out what the glass itself gained, where undoing the defect shows a gain. If the Y held all the change, its formal valence would be the charge plus 4. An atom's spin or share is that in its Voronoi cell.", "charges_tried": ["0", "−1"], "site": "2 of 6", "place_angstrom": [10.49, 2.47, 1.46], "bonds_of_the_Zr_that_was_there_in_r2scan": "O at 2.05, O at 2.07, O at 2.09, O at 2.11, O at 2.14, O at 2.21, O at 2.73, O at 2.78 Å", "the_host_cells_atoms_by_number_of_bonds_in_r2scan": {"Al": {"4": 7, "5": 10, "6": 3}, "O": {"2": 1, "3": 44, "4": 24, "5": 1}, "Zr": {"5": 1, "6": 4, "7": 10, "8": 5}}, "structure_before_relaxing_made_from_the_r2scan_host": {"lattice_angstrom": [[10.906, -0.056, -0.169], [-0.057, 10.584, 0.031], [-0.17, 0.031, 10.558]], "positions_angstrom": {"Al1": [3.55, 3.93, 9.39], "Al2": [6.1, 5.06, 1.66], "Al3": [6.37, 8.73, 8.16], "Al4": [2.34, 6.41, 5.36], "Al5": [7.37, 2.56, -0.12], "Al6": [3.26, 8.27, 7.89], "Al7": [9.19, 10.02, 7.3], "Al8": [7.34, 7.09, 10.39], "Al9": [6.21, 3.18, 7.43], "Al10": [3.85, 9.82, 2.45], "Al11": [1.69, 1.82, 9.35], "Al12": [5.55, 7.2, 3.31], "Al13": [10.15, 10.46, 10.35], "Al14": [8.52, 5.2, 7.94], "Al15": [10.39, 1.71, 5.35], "Al16": [9.75, 10.48, 2.83], "Al17": [2.32, 9.44, 0.17], "Al18": [3.51, 9.02, 5.2], "Al19": [0.51, 7.87, 9.12], "Al20": [1.7, 11.08, 6.83], "O21": [8.63, 7.05, 11.61], "O22": [9.28, 9.27, 5.56], "O23": [7.06, 4.76, 7.01], "O24": [3.32, 0.02, 4.25], "O25": [10.43, 8.75, 7.73], "O26": [4.67, 5.93, 2.3], "O27": [8.99, 6.41, 6.73], "O28": [6.18, 1.02, -0.25], "O29": [7.41, 1.8, 1.68], "O30": [6.36, 7.21, 7.3], "O31": [5.49, 0.22, 2.3], "O32": [6.04, 6.27, 0.26], "O33": [1.94, 3.55, 8.69], "O34": [9.99, 4.17, 8.03], "O35": [9.24, 3.93, 2.27], "O36": [2.39, 9.46, 6.8], "O37": [4.09, 9.04, 0.71], "O38": [6.7, 1.2, 4.71], "O39": [6.93, 7.88, 4.49], "O40": [4.21, 8.38, 3.57], "O41": [0.64, 4.02, 0.69], "O42": [9.15, 10.62, 1.08], "O43": [0.5, 9.16, -0.08], "O44": [4.7, 9.33, 8.39], "O45": [0.96, 0.86, 5.25], "O46": [6.14, 3.69, 0.49], "O47": [4.06, 6.75, 8.67], "O48": [0.84, 3.34, 3.15], "O49": [7.54, 2.78, 8.6], "O50": [1.65, 8.02, 4.74], "O51": [10.92, 3.38, 5.59], "O52": [9.26, 1.2, 6.61], "O53": [9.32, 6.59, 4.29], "O54": [0.67, 1.4, 7.9], "O55": [0.88, 6.72, 7.64], "O56": [3.35, 5.02, 0.09], "O57": [2.49, 0.24, 9.57], "O58": [-0.05, 6.53, 10.08], "O59": [3.41, 3.38, 2.35], "O60": [6.54, 8.3, 1.95], "O61": [11.32, 0.77, 2.28], "O62": [11.07, 1.51, 10.19], "O63": [7.11, 5.95, 2.95], "O64": [2.27, 8.2, 9.41], "O65": [4.89, 4.11, 8.3], "O66": [5.38, 5.88, 4.95], "O67": [2.07, 9.42, 2.02], "O68": [2.35, 6.92, 1.37], "O69": [2.64, 5.55, 3.83], "O70": [3.66, 2.33, 10.12], "O71": [8.97, 2.99, 10.47], "O72": [9.2, 0.17, 8.93], "O73": [9.46, 1.5, 3.8], "O74": [3.62, 7.45, 6.23], "O75": [7.02, 8.71, 9.83], "O76": [3.27, 2.56, 4.76], "O77": [5.43, 3.31, 5.74], "O78": [3.28, 1.29, 7.22], "O79": [8.42, 4.11, 4.71], "O80": [0.2, 5.95, 2.46], "O81": [8.19, 5.76, 9.53], "O82": [10.3, 8.76, 2.85], "O83": [5.84, 3.52, 2.98], "O84": [8.05, 9.89, 3.18], "O85": [5.15, 9.82, 5.7], "O86": [5.7, 1.45, 7.48], "O87": [7.44, 9.72, 7.21], "O88": [2.92, 5.02, 6.4], "O89": [0.59, 5.84, 5.43], "O90": [3.26, 0.96, 1.84], "Zr91": [4.24, 4.26, 4.19], "Zr92": [4.08, 6.97, 0.2], "Zr93": [8.42, 7.77, 2.87], "Zr94": [4.92, 5.83, 7.11], "Zr95": [7.63, 2.58, 3.56], "Zr96": [2.12, 1.52, 3.42], "Zr97": [1.18, 7.86, 2.78], "Zr98": [7.51, 5.91, 5.24], "Zr99": [4.69, 1.32, 5.65], "Zr100": [6.97, 10.15, 1.22], "Zr101": [7.13, 9.82, 5.18], "Zr102": [10.48, 7.59, 5.98], "Zr103": [9.57, 2.16, 8.51], "Zr104": [4.47, 0.68, 8.89], "Zr105": [0.96, 4.65, 7.22], "Zr106": [4.93, 2.12, 1.46], "Zr107": [10.36, 4.63, 3.93], "Zr108": [2.13, 4.92, 1.82], "Zr109": [9.77, 5.38, 10.95], "Y110": [10.49, 2.47, 1.46]}}, "gap_in_hse06_ev": 5.45, "gap_in_r2scan_ev": 4.21, "levels": [{"charges": "0/−1", "above_valence_edge_in_hse06_ev": 0.89, "below_conduction_edge_in_hse06_ev": 4.56, "above_valence_edge_in_r2scan_ev": 0.21, "notes_on_hse06": ["Here the spin changes on the atoms beside the Y, and hardly on the Y itself."]}], "vertical_levels": [{"from_charge": "0", "to_charge": "−1", "above_valence_edge_in_hse06_ev": 2.67, "below_conduction_edge_in_hse06_ev": 2.78}], "states_in_hse06": [{"charge": "0", "unpaired_electrons": 1, "carriers": "on or beside the defect", "lowest_of_the_charges_tried_at_fermi_levels": "below 0.89 eV", "formation_energy_in_r2scan_ev": 2.48, "bonds_of_the_added_Y": "O at 2.18, O at 2.20, O at 2.22, O at 2.27, O at 2.33, O at 2.33, O at 2.53, O at 2.56, O at 2.62 Å", "atoms_with_most_spin": [{"atom": "O41", "spin": 0.56, "from_the_added_atom_angstrom": 2.3, "bonds": "Zr at 2.07, Zr at 2.22, Y at 2.27 Å"}, {"atom": "O48", "spin": 0.41, "from_the_added_atom_angstrom": 2.3, "bonds": "Zr at 2.20, Zr at 2.31, Y at 2.33, Zr at 2.40 Å"}], "other_minima": [{"uncorrected_energy_over_this_in_hse06_ev": -0.23, "unpaired_electrons": 1, "carriers": "some trapped elsewhere in the film"}], "unpaired_electrons_tried_in_either_method": [1], "starts": {"HSE06": 4, "r²SCAN": 9}, "largest_force_ev_per_angstrom": 0.03, "relaxed_positions_of_atoms_that_moved_over_0.15_angstrom": {"O29": [7.62, 1.85, 1.67], "O35": [9.2, 4.12, 2.29], "O41": [0.7, 3.95, 0.91], "O50": [1.82, 8.02, 4.62], "O58": [0.01, 6.41, 10.17], "O61": [11.35, 0.65, 2.44], "O71": [8.98, 3.18, 10.37], "Y110": [10.2, 2.29, 1.52]}}, {"charge": "−1", "unpaired_electrons": 0, "lowest_of_the_charges_tried_at_fermi_levels": "above 0.89 eV", "formation_energy_in_r2scan_ev": 2.69, "correction_included_in_hse06_ev": 0.13, "bonds_of_the_added_Y": "O at 2.19, O at 2.19, O at 2.21, O at 2.24, O at 2.29, O at 2.29, O at 2.64, O at 2.68, O at 2.93 Å", "unpaired_electrons_tried_in_either_method": [0], "starts": {"HSE06": 1, "r²SCAN": 7}, "largest_force_ev_per_angstrom": 0.034, "relaxed_positions_of_atoms_that_moved_over_0.15_angstrom": {"O61": [11.38, 0.66, 2.39], "Y110": [10.37, 2.38, 1.49]}}]}